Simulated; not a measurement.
{"reaction": "ZnCl(NH2) → Zn(NH2) + Cl", "what": "Loss of Cl from amidochlorozinc as a radical, in the gas", "ligands": {"NH2": "amido"}, "about": "Each species is calculated as one uncharged molecule in vacuum, in its lowest form found, whatever its form in a real solid, liquid or vapour. Molecules are chosen to fill series, and some have never been made.", "series": ["Loss of X from Zn(NH2)X as a radical, in the gas", "Loss of Cl from ZnClZ as a radical, in the gas"], "method": {"program": "The DFT code, in Gaussian basis sets, with all electrons and scalar relativity (X2C).", "structures": "Shapes, conformers and spins were searched with the learned potential OrbMol-v2. The lowest few of each spin were then relaxed in PBE0-D3(BJ), which also gave the harmonic vibrations. That used x2c-TZVPPall on C and H, and the energies' basis on other atoms.", "energies": "Single points on those structures, each with a search for lower electronic states, in x2c-TZVPPall (quadruple zeta from K on) with added diffuse functions, and with no counterpoise correction. Open shells are unrestricted, and so is a singlet where that lowers it. Each species has the spin that is lowest in ωB97M-V, which is the main method. ωB97M(2) is a double hybrid.", "CCSD(T)": "On restricted Hartree–Fock orbitals, in x2c-TZVPPall, plus MP2's change on going to x2c-QZVPPall with added diffuse functions. Hf to Hg instead have cc-pwCVTZ-PP and cc-pwCVQZ-PP, with core potentials. The valence is correlated, with any shells just under it, and the rest is frozen. It isn't extrapolated to a complete basis.", "thermal_terms": "An ideal gas at 1 bar, of rigid rotors with PBE0-D3(BJ)'s unscaled harmonic vibrations. The entropy of modes under about 100 cm⁻¹ is damped by Grimme's formula. Only one conformer counts, so entropies and free energies of floppy molecules are rough. All the methods share these terms, and the spin–orbit shift.", "charges_and_bond_orders": "Intrinsic charges and spin populations come from the DFT code's own form of intrinsic atomic orbitals, and bond orders are Wiberg–Mayer indices in similar orbitals.", "spin_orbit_coupling": "Only degenerate radicals' first-order lowering is counted, from their PBE0 orbitals, or for a free atom from the DFT code's built-in PBE atom."}, "check_against_measurements": "On 36 measured main-group bond enthalpies (nearly all to H, halogens or alkyls, and none of them to Ga or In), ωB97M-V is off by a mean of 10 kJ/mol (3.1%), and passes the marks that were set beforehand. Its changes between like molecules are 18% off, and 40 of the 40 clear ones have the right sign. The other methods' mean errors are PBE0-D3(BJ) 4.7% on 39, r²SCAN-D4 5.4% on 39, ωB97M(2) 3.3%, CCSD(T) 3.3% on 38. Cases that the two ωB97M functionals were probably fitted to don't count for those.", "check_of_the_search": "Of 139 random reactions that were searched again, with 2.5 times the effort and other random starts, 0 of 263 species and 2 of 32 saddles came out over 4 kJ/mol lower. The largest fall in a barrier was 41 kJ/mol (13%). The reaction enthalpies moved by a mean of 0.1 kJ/mol (0.04%). That leaves out 1 whose repeat hadn't ended.", "products_less_reactants": {"enthalpy_at_298_K_kJ_per_mol": {"ωB97M-V": 451.0, "PBE0-D3(BJ)": 441.7, "r²SCAN-D4": 444.3, "ωB97M(2)": 448.2, "CCSD(T)": 451.4}, "agreement": "The 5 values agree on its sign. They span 10 kJ/mol, or 2% of ωB97M-V's.", "its_parts_kJ_per_mol": {"ωB97M-V electronic energy": 458.5, "spin–orbit shift": -3.7, "PBE0-D3(BJ) zero-point energy": -6.0, "heating to 298 K": 2.1}, "PBE0-D3(BJ)_entropy_at_298_K_J_per_mol_K": 129, "ωB97M-V_Gibbs_energy_at_1_bar_kJ_per_mol": {"298 K": 413, "500 K": 386, "700 K": 360}, "D3(BJ)_dispersion's_part_of_PBE0's_value_kJ_per_mol": 3.0}, "the_broken_bond_in_PBE0-D3(BJ)": {"ligand": "Cl", "distances_Å": {"Zn–Cl": 2.074}, "bond_order": 0.48, "relaxed_force_constant_N_per_m": 261, "ligand's_intrinsic_charge_e": -0.69, "ligand's_Bader_charge_e": -0.59, "electronic_energy_to_part_the_unrelaxed_fragments_kJ_per_mol": 452, "their_relaxation_afterwards_kJ_per_mol": {"the rest": -4, "the ligand": 0}}, "ceilings_on_the_rate": {"method": "A rough ceiling, as no path was searched: the equilibrium constant, times the rate at which the two products would rejoin if every collision of hard spheres 5 Å across did so, and at most kT/h. A barrier to rejoining, a change of spin or the need to line up makes the real rate lower, perhaps by powers of ten. It's the forward rate alone, in the high-pressure limit, so a small molecule at a reactor's pressure can be far slower, and a surface far faster. The rates aren't checked against measurements, and an error of 10 kJ/mol changes one 8-fold at 300 °C. The methods share their entropies, whose error can be tenfold too, and isn't in the spread.", "200 °C": {"log10_of_the_rate_per_s": {"ωB97M-V": -33.1, "PBE0-D3(BJ)": -32.1, "r²SCAN-D4": -32.4, "ωB97M(2)": -32.8, "CCSD(T)": -33.2}, "spread_across_methods_in_powers_of_ten": 1.1, "in_ωB97M-V": {"set_by": "the products' parting", "ΔH_kJ_per_mol": 451, "log10_of_the_prefactor_of_exp(−ΔH/RT)_per_s": 16.7}}, "300 °C": {"log10_of_the_rate_per_s": {"ωB97M-V": -24.5, "PBE0-D3(BJ)": -23.6, "r²SCAN-D4": -23.9, "ωB97M(2)": -24.2, "CCSD(T)": -24.5}, "spread_across_methods_in_powers_of_ten": 0.9, "in_ωB97M-V": {"set_by": "the products' parting", "ΔH_kJ_per_mol": 451, "log10_of_the_prefactor_of_exp(−ΔH/RT)_per_s": 16.6}}, "400 °C": {"log10_of_the_rate_per_s": {"ωB97M-V": -18.4, "PBE0-D3(BJ)": -17.7, "r²SCAN-D4": -17.9, "ωB97M(2)": -18.2, "CCSD(T)": -18.4}, "spread_across_methods_in_powers_of_ten": 0.8, "in_ωB97M-V": {"set_by": "the products' parting", "ΔH_kJ_per_mol": 451, "log10_of_the_prefactor_of_exp(−ΔH/RT)_per_s": 16.6}}}, "species": [{"species": "ZnCl(NH2)", "name": "amidochlorozinc", "formula": "H2ClNZn", "spin": "singlet", "starts_relaxed": {"by the learned potential": 24, "by DFT, until clearly higher": 3}, "in_PBE0-D3(BJ)": {"bonds_to_the_centre": [{"ligand": "Cl", "count": 1, "distances_Å": {"Zn–Cl": 2.074}, "bond_order": 0.48, "relaxed_force_constant_N_per_m": 261, "ligand's_intrinsic_charge_e": -0.69}, {"ligand": "NH2", "count": 1, "distances_Å": {"Zn–N": 1.801}, "bond_order": 0.59, "relaxed_force_constant_N_per_m": 307, "ligand's_intrinsic_charge_e": -0.64}], "angles_degrees": {"Cl–Zn–N": [176]}, "centre's_charge_e": {"intrinsic": 1.33, "Bader": 1.08}, "dipole_moment_D": 2.26, "highest_filled_level_eV": -7.48, "orbital_gap_eV": 6.38, "zero_point_energy_kJ_per_mol": 68.4, "entropy_at_298_K_J_per_mol_K": 295, "strongest_harmonic_infrared_bands_[cm⁻¹,km/mol]": [[412, 12], [476, 132], [701, 53], [788, 19], [3654, 18]], "atoms_Å": "Zn 0.000 0.000 0.000; Cl -1.628 1.270 -0.195; N 1.467 -1.044 0.054; H 1.306 -2.033 -0.071; H 2.058 -0.929 0.866"}}, {"species": "Zn(NH2)", "name": "amidozinc", "formula": "H2NZn", "spin": "doublet", "⟨S²⟩_in_ωB97M-V": 0.756, "starts_relaxed": {"by the learned potential": 16, "by DFT, until clearly higher": 3}, "in_PBE0-D3(BJ)": {"bonds_to_the_centre": [{"ligand": "NH2", "count": 1, "distances_Å": {"Zn–N": 1.881}, "bond_order": 0.61, "relaxed_force_constant_N_per_m": 188, "ligand's_intrinsic_charge_e": -0.69}], "centre's_charge_e": {"intrinsic": 0.69, "Bader": 0.48}, "centre's_intrinsic_spin_population": 0.68, "dipole_moment_D": 1.08, "highest_filled_level_eV": -5.71, "orbital_gap_eV": 3.07, "zero_point_energy_kJ_per_mol": 62.3, "entropy_at_298_K_J_per_mol_K": 259, "strongest_harmonic_infrared_bands_[cm⁻¹,km/mol]": [[495, 58], [606, 28], [1532, 21], [3492, 6], [3589, 6]], "atoms_Å": "Zn 0.000 0.000 0.000; N -0.374 -0.900 1.609; H -0.324 -1.907 1.485; H 0.312 -0.673 2.324"}}, {"species": "Cl", "name": "chlorine atom", "formula": "Cl", "smiles": "[Cl]", "spin": "doublet", "⟨S²⟩_in_ωB97M-V": 0.752}], "run_times": ["search over shapes, conformers and spins, with the learned potential OrbMol-v2, 2 runs (4 to 5 atoms): 13 to 16 s each on 4 vCPUs (AMD EPYC, Intel Xeon).", "PBE0-D3(BJ) relaxations and vibrations, in the DFT code, 3 runs (1 to 5 atoms): 5 to 79 s each on 4 vCPUs (AMD EPYC, Intel Xeon).", "single points in four functionals, with PBE0's charges and bond orders, in the DFT code, 3 runs (1 to 5 atoms): 7 to 37 s each on 4 vCPUs (AMD EPYC, Intel Xeon).", "CCSD(T) in a triple-zeta basis, and MP2 in a quadruple-zeta one, in the DFT code (5 atoms): 13 s on 8 vCPUs (AMD EPYC).", "CCSD(T) in a triple-zeta basis, and MP2 in a quadruple-zeta one, in the DFT code, 2 runs (1 to 4 atoms): 4 to 28 s each on 4 vCPUs (AMD EPYC).", "PBE0-D3(BJ) single points of the two unrelaxed fragments, in the DFT code (4 atoms): 5 s on 4 vCPUs (AMD EPYC)."]}